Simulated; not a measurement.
{"formula": "Sc2Pd5Al", "space_group": "Pbam", "property": "plasma frequency and Fermi velocity", "method": {"name": "r²SCAN", "program": "The DFT code and BoltzTraP2 26.3.1", "known_error": "In our tests on 28 metals, its plasma frequencies missed the measured ones by 13% in the median and were mostly too high, most of all in the magnets Fe and FeSn, at 1.7 and 2.6 times the measured."}, "notes": ["BoltzTraP2 interpolated the bands from 972 irreducible k-points. The sums over the Fermi surface are at 300 K, without spin–orbit coupling. The plasma frequency is Drude's, unscreened. All electrons are taken to have one mean free path λ, which isn't calculated. Correlations that make electrons heavier are left out."], "structure": {"cell": {"a": 5.587, "b": 10.922, "c": 4.135}, "sites": [["Sc", "4g", 0.1786, 0.1416, 0], ["Pd", "2b", 0, 0, 0.5], ["Pd", "4g", 0.1834, 0.3948, 0], ["Pd", "4h", 0.0715, 0.7446, 0.5], ["Al", "2d", 0, 0.5, 0.5]], "relaxed_in": "r²SCAN", "starting_structure": "a calculated one from the Alexandria database"}, "values": {"plasma_frequency_eV": 2.7, "rms_fermi_velocity_1e5_m_per_s": 2.54, "resistivity_times_mean_free_path_1e-16_ohm_m2": 18.7, "lowest_plasma_frequency_eV": 2.53, "highest_plasma_frequency_eV": 2.89, "resistivity_times_mean_free_path_along_best_axis_1e-16_ohm_m2": 17.3, "resistivity_times_mean_free_path_along_worst_axis_1e-16_ohm_m2": 21.3}, "ground_state": {"method": "r²SCAN", "program": "dft", "energy_above_hull_meV_per_atom": 0, "magnetic_order": "none"}, "notes_on_the_results": {"notes": ["The plasma frequency is 2.89 eV along b, 2.69 along c and 2.53 along a, with a root mean square of 2.70. On their own k-mesh, these sums have 0.68 states per eV and atom at the Fermi level.", "The resistivity times λ is 17.3 × 10⁻¹⁶ Ω m² along b, 18.1 along c and 21.3 along a, with a harmonic mean of 18.7."]}, "run_times": {"this_property": ["r²SCAN single point with band energies, 8 runs (16 atoms, 180 k-points): from 12 s (bands at 64 k-points) to 57 s (bands at 368 k-points) on 16 vCPUs, summing to 4.6 min.", "BoltzTraP2, band interpolation and Boltzmann transport, 4 runs (16 atoms, 8 bands): from 2 s (368 irreducible k-points) to 10 s (972 irreducible k-points) on 4 vCPUs (AMD EPYC), summing to 19 s.", "Together these used 75 vCPU-minutes."]}}